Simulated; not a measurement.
{"formula": "CsAc2PtO5", "space_group": "P4/mbm", "property": "relaxed structure and formation energy", "method": {"name": "r²SCAN", "program": "dft", "known_error": "On oxides and halides in our tests, it missed measured formation enthalpies by 0.07 eV per atom and volumes by 1% on average."}, "notes": ["A learned potential took the relaxation's first steps, and DFT finished it. No distortion of lower symmetry was looked for, except any that an order of spins or orbitals brings, so the crystal may be unstable against one.", "The values with spin–orbit coupling rest on a further run, with no atom moved and the spins started along c. All the others leave it out.", "The hull is built from a list of measured and predicted phases of these elements, in the same method. Most of those were relaxed by a learned potential and then loosely by DFT, which in a few left the potential's cell as it was.", "In our tests the cohesive energies of 22 transition metals missed by 0.4 eV per atom on average, and a compound carries its elements' errors in proportion.", "A label such as O1 counts that element's sites, in the structure's order.", "The formation energy is relative to bcc Cs, fcc Pt, fcc Ac and O₂ molecules.", "Our list of phases has no other structure of this formula, so none was compared.", "Actinium has no stable isotope, so this crystal is radioactive.", "Its gap is called direct or indirect in the zone of the magnetic cell, which is twice as large as the crystal's primitive cell and folds its bands.", "The magnetic orders were compared without spin–orbit coupling, which is strong on Pt, and can change which is lowest.", "r²SCAN can choose the wrong magnetic order, or give one to a crystal that really has none."], "caution": "Some of these results are doubtful; see the notes after them.", "values": {"formation_energy_eV_per_atom": -2.466, "energy_above_hull_meV_per_atom": 28, "cohesive_energy_eV_per_atom": 5.53, "band_gap_eV": 0.18, "gap_is_direct": false, "least_direct_gap_eV": 0.2, "density_g_per_cm3": 9.02, "volume_Å3_per_atom": 17.64, "magnetic_order": "antiferromagnetic", "kind_of_order_is_decided_in_this_method": true, "net_moment_μB_per_formula_unit": 0.0, "formation_energy_with_spin_orbit_eV_per_atom": -2.473, "band_gap_with_spin_orbit_eV": 0.24, "dimensions_of_bonding": 3, "is_polar": false, "nearest_neighbours_Å": {"Pt–O": 1.97, "Ac–O": 2.48, "Cs–O": 2.98}, "neighbours": {"Cs": "10 O (2 at 2.98 and 8 at 3.23 Å)", "Pt": "4 O at 1.97 Å [PtO₄ square, angles 84 to 96°]", "Ac": "8 O (2 at 2.48, 2 at 2.67 and 4 at 2.74 Å)", "O1": "4 Ac at 2.67 Å and 2 Cs at 2.98 Å", "O2": "1 Pt at 1.97 Å, 3 Ac (1 at 2.48 and 2 at 2.74 Å) and 2 Cs at 3.23 Å"}, "shortest_distances_of_other_pairs_Å": {"Pt–Ac": 3.52, "Cs–Pt": 3.65, "Ac–Ac": 3.75}, "lowest_mixture_of_other_formulas": [{"formula": "Ac2O3", "space_group": "P-3m1", "share_of_atoms": 0.361, "formation_energy_eV_per_atom": -3.6, "structure_is_from": "the Materials Project"}, {"formula": "Cs4Pt3O6", "space_group": "C2/m", "share_of_atoms": 0.361, "formation_energy_eV_per_atom": -1.165, "structure_is_by_analogy": true}, {"formula": "Ac5Pt2O12", "space_group": "C2/m", "share_of_atoms": 0.211, "formation_energy_eV_per_atom": -2.675, "structure_is_from": "Alexandria"}, {"formula": "Ac4PtO7", "space_group": "C2/m", "share_of_atoms": 0.067, "formation_energy_eV_per_atom": -3.129, "structure_is_from": "Alexandria"}], "energy_above_that_mixture_meV_per_atom": 28}, "structure": {"cell": {"a": 7.295, "c": 5.965}, "sites": [["Cs", "2a", 0, 0, 0], ["Pt", "2d", 0, 0.5, 0], ["Ac", "4h", 0.1819, 0.6819, 0.5], ["O", "2b", 0, 0, 0.5], ["O", "8k", 0.3726, 0.8726, 0.2468]], "relaxed_in": "r²SCAN", "before_relaxation": {"source": "a calculated one from the Alexandria database", "space_group": "P4/mbm", "cell": {"a": 7.321, "c": 6.047}, "sites": [["Cs", "2a", 0, 0, 0], ["Pt", "2d", 0, 0.5, 0], ["Ac", "4h", 0.1822, 0.6822, 0.5], ["O", "2b", 0, 0, 0.5], ["O", "8k", 0.3724, 0.8724, 0.25]]}}, "notes_on_the_results": {"notes": ["Through its 4 O, Pt shares edges with 4 Ac, and corners with 4 Ac. Through its 8 O, Ac shares faces with 5 Ac, edges with 2 Pt, and corners with 2 Pt and 2 Ac. That count leaves out Cs.", "Spin–orbit coupling changes the gap by at most a third, and on average narrows the direct gaps by under a third of the least one, so the bands are taken not to be inverted by it. Its band edges weren't searched for again with spin–orbit coupling, so its gap with that may be too wide.", "Without a U, the gap in r²SCAN of a compound with moments on an open d shell can be several times too narrow.", "Spin–orbit coupling takes its largest spin moment from 0.40 to 0.26 μB."]}, "run_times": {"relaxation_and_ground_state": ["The learned potential PET-MAD, first guess at the structure, which DFT may not use (18 atoms): 13 s on 4 vCPUs (AMD EPYC).", "r²SCAN single point, 4 runs (18 atoms): from 39 s (96 k-points, light settings) to 95 s (96 k-points, spin-polarised, light settings) on 4 vCPUs (Intel Xeon), summing to 4.3 min.", "r²SCAN single point, 11 runs (spin-polarised): from 27 s (18 atoms, 96 k-points, light settings) to 1.8 min (36 atoms, 54 k-points, light settings) on 16 vCPUs (Intel Xeon), summing to 11 min.", "r²SCAN relaxation (18 atoms, 128 k-points, spin-polarised, 7 steps): 2.8 min on 16 vCPUs (Intel Xeon).", "r²SCAN single point with band energies, 3 runs (36 atoms, spin-polarised): from 61 s (36 k-points, bands at 11 k-points) to 2.2 min (150 k-points, bands at 44 k-points) on 16 vCPUs (Intel Xeon), summing to 5.4 min.", "r²SCAN+SOC single point with band energies (36 atoms, 36 k-points, bands at 11 k-points): 35 min on 16 vCPUs (Intel Xeon).", "Together these used 15 vCPU-hours."]}}